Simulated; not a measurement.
{"formula": "InSn4Bi", "space_group": "C2/m", "property": "plasma frequency and Fermi velocity", "method": {"name": "r²SCAN", "program": "The DFT code and BoltzTraP2 26.3.1", "known_error": "In our tests on 28 metals, its plasma frequencies missed the measured ones by 13% in the median and were mostly too high, most of all in the magnets Fe and FeSn, at 1.7 and 2.6 times the measured."}, "notes": ["BoltzTraP2 interpolated the bands from 6948 irreducible k-points. The sums over the Fermi surface are at 300 K, without spin–orbit coupling. The plasma frequency is Drude's, unscreened. All electrons are taken to have one mean free path λ, which isn't calculated. Correlations that make electrons heavier are left out.", "The remaining notes are on the crystal's structure and ground state.", "r²SCAN puts grey tin, the reference for Sn, about 0.1 eV per atom too far below white tin, the metal (against the real difference in Mehl et al., arXiv:2010.07168). So a metal's formation energy can be about 0.1 eV too high for each Sn atom, as our fit to measured intermetallics also finds, with a wide scatter. That changes its energy above the hull only where elemental Sn is a competing phase."], "values": {"plasma_frequency_eV": 8.44, "rms_fermi_velocity_1e5_m_per_s": 12.5, "resistivity_times_mean_free_path_1e-16_ohm_m2": 9.04, "lowest_plasma_frequency_eV": 7.24, "highest_plasma_frequency_eV": 8.99, "resistivity_times_mean_free_path_along_best_axis_1e-16_ohm_m2": 7.91, "resistivity_times_mean_free_path_along_worst_axis_1e-16_ohm_m2": 12.0}, "structure": {"cell": {"a": 8.954, "b": 5.446, "c": 7.004, "beta": 94.39}, "sites": [["In", "2a", 0, 0, 0], ["Sn", "4i", 0.33, 0, 0.3178], ["Sn", "4i", 0.3389, 0, 0.8726], ["Bi", "2c", 0, 0, 0.5]], "relaxed_in": "r²SCAN", "starting_structure": "a calculated one from the Alexandria database"}, "ground_state": {"method": "r²SCAN", "program": "dft", "energy_above_hull_meV_per_atom": 219, "magnetic_order": "none"}, "notes_on_the_results": {"notes": ["The plasma frequency is 8.99 eV along b, 8.97 at 3° from a and 7.24 at 3° from the normal to the ab plane, with a root mean square of 8.44. On their own k-mesh, these sums have 0.49 states per eV and atom at the Fermi level.", "The resistivity times λ is 7.91 × 10⁻¹⁶ Ω m² along b, 8.19 along a and 12.0 normal to the ab plane, with a harmonic mean of 9.04."]}, "run_times": {"this_property": ["r²SCAN single point with band energies, 11 runs (6 atoms, 288 k-points): from 10 s (bands at 134 k-points) to 42 s (bands at 2,316 k-points) on 16 vCPUs (AMD EPYC), summing to 4.1 min.", "BoltzTraP2, band interpolation and Boltzmann transport, 4 runs (6 atoms): from 17 s (6 bands, 134 irreducible k-points) to 45 s (6 bands, 2,444 irreducible k-points) on 4 vCPUs (AMD EPYC), summing to 1.8 min.", "BoltzTraP2, band interpolation and Boltzmann transport (6 atoms, 7 bands, 6,948 irreducible k-points): 2.2 min on 32 vCPUs (AMD EPYC).", "Together these used 2.4 vCPU-hours."]}}